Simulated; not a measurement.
{"formula": "RbAuS", "space_group": "Cmcm", "property": "electric field gradients and quadrupole couplings", "method": {"name": "r²SCAN+rVV10", "program": "dft", "known_error": "These runs use's own PAW data, which differ from the ground state's."}, "notes": ["The gradients are for atoms at rest. Vzz is the tensor's principal value of largest size. A coupling is the size of eQVzz/h, for the isotope's tabulated quadrupole moment Q (Stone, IAEA, INDC(NDS)-0833, 2021).", "Spin–orbit coupling is left out, which can move the gradients at and beside Au. In our tests it moved some heavy elements' by next to nothing, and Bi's in Bi₂Se₃ by over half.", "The remaining notes are on the crystal's structure and ground state.", "The gap in r²SCAN+rVV10 is typically 20 to 30% too narrow, by our tests.", "With spin–orbit coupling a gap in r²SCAN+rVV10 is usually too narrow, so it needn't be nearer the real one than the gap without."], "caution": "Some of these results are doubtful; see the notes after them.", "values": {"sites": {"Rb": {"Vzz_1e21_V_per_m2": -5.92, "asymmetry": 0.87, "isotope": "87Rb", "quadrupole_coupling_size_MHz": 19.1, "highest_NQR_line_MHz": 10.7}, "Au": {"Vzz_1e21_V_per_m2": -54.9, "asymmetry": 0.07, "Vzz_axis": "towards a neighbouring S", "isotope": "197Au", "quadrupole_coupling_size_MHz": 727, "highest_NQR_line_MHz": 364}, "S": {"Vzz_1e21_V_per_m2": -12.2, "asymmetry": 0.17, "isotope": "33S", "quadrupole_coupling_size_MHz": 20.5, "highest_NQR_line_MHz": 10.3}}}, "structure": {"cell": {"a": 6.546, "b": 8.118, "c": 6.503}, "sites": [["Rb", "4c", 0, 0.3756, 0.25], ["Au", "4a", 0, 0, 0], ["S", "4c", 0, 0.7962, 0.25]], "relaxed_in": "r²SCAN+rVV10", "starting_structure": "a calculated one from the Alexandria database"}, "ground_state": {"method": "r²SCAN+rVV10", "program": "dft", "energy_above_hull_meV_per_atom": 0, "magnetic_order": "none"}, "notes_on_the_results": {"notes": ["Among the atoms of Au, Vzz lies along 2 different directions.", "By Löwdin's projections in the DFT code, Au's d orbitals hold 9.70 electrons, and dxy + dx²−y² − (dxz + dyz)/2 − dz² is +0.26, with z along the axis of Vzz. These counts move charge from anions to cations, so they compare only between sites with like neighbours, and to about 0.03 electron. A positive imbalance makes Vzz more positive, but uneven p orbitals, which aren't counted, often outweigh it.", "The gradient at Au is less sure than the known error says. Those of linear gold(I) were 11 to 38% too small, and those of square-planar gold(III) up to 1.9 mm/s off, most of all where the measured one is near zero.", "Where the asymmetry is near 1, Vzz's sign and axis say little.", "The remaining notes are on the crystal's structure and ground state.", "The crystal's relaxation moved far from the starting structure.", "Learned potentials relaxed some other structures of this formula and put them higher, and DFT didn't calculate them, so one may still be lower."]}, "run_times": {"this_property": ["r²SCAN+rVV10 single point with electric field gradients (6 atoms, 216 k-points): 26 s on 4 vCPUs (Intel Xeon).", "r²SCAN+rVV10 single point (6 atoms, 216 k-points): 19 s on 4 vCPUs (Intel Xeon).", "Together these used 3.0 vCPU-minutes."]}}